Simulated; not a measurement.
{"series": "Knocking atoms off bare α-Al₂O₃(0001), then modified (O replaced by 2 F: 14 in the cell, or 10.2 per nm²), along the normal", "what_changes": "the kicked atoms", "about": "These values are gathered from the members' own records, and the series may have further members that aren't given here. A pair of members is compared in the methods that have both. The methods disagree on it if two put it in opposite orders, each by more than any stated margin, and it's otherwise too close to tell if one is within that margin. Signs are counted likewise. A percentage is null where the mean size is within the margin. Agreement between methods doesn't show that they're right.", "quantities": [{"quantity": "the least kick that takes it off, in eV", "methods_and_checks": ["Molecular dynamics in r²SCAN in VASP, on few k-points, with each threshold found to within 3%. Where surfaces are compared, each has one site, chosen for its few bonds to the host, and beside a foreign atom if any is. It needn't be the easiest site. A group's atoms all get the same velocity, and the threshold for a recoil of just one of them could be quite different. A sample was searched again in other functionals. Three thresholds in r²SCAN were checked against electron-beam damage. A threshold's largest part is the energy to free an atom, which was checked by 24 elements' cohesive energies, without zero-point or spin–orbit terms. In r²SCAN those are a mean of 0.36 eV (6%) off, and the differences between elements 0.51 eV (25%), of which 94% have the right sign. The three thresholds meet the marks that were set beforehand, and those differences miss theirs, of 20%. Neither check has a surface of this sort, so it's unchecked."], "members": [{"member": "AlF from atom 116, with 5 bonds to Al, F and O", "note": "AlF₃ leaves. Its own record lists doubts.", "r²SCAN": 18.3}, {"member": "AlF from atom 148, with 4 bonds to F", "r²SCAN": 17.0}]}, {"quantity": "the frozen removal energy, in eV", "methods_and_checks": ["In VASP, on few k-points. The energy to take the kicked atoms far away with every atom frozen, theirs and the slab's, as single points on the r²SCAN structure. The slab and the free atoms are each neutral, and each the lowest that a few starting spins led to. The other methods start from r²SCAN's electronic states, and only rVV10 has long-range dispersion. Nothing relaxes, so it's more than a desorption energy. It can't be measured."], "members": [{"member": "AlF from atom 116, with 5 bonds to Al, F and O", "note": "Its own record lists doubts.", "r²SCAN": 14.23, "r²SCAN+rVV10": 14.46, "PBEsol": 13.47, "RPBE": 11.74, "HSE06": 14.28}, {"member": "AlF from atom 148, with 4 bonds to F", "r²SCAN": 13.51, "r²SCAN+rVV10": 13.65, "PBEsol": 12.59, "RPBE": 11.43, "HSE06": 13.83}], "agreement": {"margin": 0.1, "all methods": {"on_each_member's_sign": {"agree": 2, "disagree": 0}, "on_each_pair's_order": {"agree": 1, "disagree": 0}}, "r²SCAN+rVV10 against r²SCAN": {"on_each_member's_sign": {"agree": 2, "disagree": 0}, "on_each_pair's_order": {"agree": 1, "disagree": 0}, "mean_difference": 0.185, "mean_absolute_difference_as_percent_of_the_mean_size": 1.3, "mean_absolute_difference_in_changes_between_members_as_percent_of_their_mean_size": 12.5}, "PBEsol against r²SCAN": {"on_each_member's_sign": {"agree": 2, "disagree": 0}, "on_each_pair's_order": {"agree": 1, "disagree": 0}, "mean_difference": -0.84, "mean_absolute_difference_as_percent_of_the_mean_size": 6.1, "mean_absolute_difference_in_changes_between_members_as_percent_of_their_mean_size": 22.2}, "RPBE against r²SCAN": {"on_each_member's_sign": {"agree": 2, "disagree": 0}, "on_each_pair's_order": {"agree": 1, "disagree": 0}, "mean_difference": -2.29, "mean_absolute_difference_as_percent_of_the_mean_size": 16.5, "mean_absolute_difference_in_changes_between_members_as_percent_of_their_mean_size": 56.9}, "HSE06 against r²SCAN": {"on_each_member's_sign": {"agree": 2, "disagree": 0}, "on_each_pair's_order": {"agree": 1, "disagree": 0}, "mean_difference": 0.185, "mean_absolute_difference_as_percent_of_the_mean_size": 1.3, "mean_absolute_difference_in_changes_between_members_as_percent_of_their_mean_size": 37.5}}}]}